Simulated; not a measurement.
{"formula": "Pd4Cu3Zn", "space_group": "I4/mmm", "property": "optical response and colour of a metal", "method": {"name": "r²SCAN", "program": "dft", "known_error": "In our tests on 21 metals, its reflectance near 633 nm missed the measured one by 4 percentage points in the median, but by 19 to 28 in copper, TiN and AuAl₂, and in an earlier test by 38 in VN."}, "notes": ["The spectrum is that of independent particles, without local fields or spin–orbit coupling. The free electrons' damping isn't calculated, but taken as 0.1 eV. The transitions between bands are smeared by 0.1 eV, and their lifetimes, which would smooth peaks and dips, are left out.", "A reflectance is a flat surface's at normal incidence, and the colour is that of its mirror reflection in daylight. They and ε are means over polarisations. The film is free-standing and has that mean ε, and the sunlight is AM1.5G. The sphere is far smaller than the wavelength, and a value for a range is a mean over photon energy.", "r²SCAN puts the filled d bands of Cu too high, so any transitions from them begin too low, in a true metal by some tenths of an eV.", "The lowest plasmon is taken as the first energy at which ε₁ rises through zero with an ε₂ under 2, or under 5 if that zero is sharp."], "structure": {"cell": {"a": 4.228, "c": 11.958}, "sites": [["Pd", "8g", 0, 0.5, 0.1251], ["Cu", "2a", 0, 0, 0], ["Cu", "4e", 0, 0, 0.2486], ["Zn", "2b", 0, 0, 0.5]], "relaxed_in": "r²SCAN", "starting_structure": "a calculated one from the Alexandria database"}, "values": {"unscreened_plasma_energy_of_free_electrons_eV": 5.72, "polarisation_of_plasmon_and_onset": "none, as they are those of the mean ε", "lowest_plasmon_eV": null, "interband_onset_eV": null, "reflectance_percent": {"450 nm": 56, "550 nm": 61, "633 nm": 63, "650 nm": 63}, "permittivity_at_633_nm": {"ε1": -8.3, "ε2": 21}, "interband_ε2": {"0.5 eV": 15, "0.75 eV": 18, "1 eV": 22, "1.25 eV": 32, "1.5 eV": 28, "2 eV": 20, "3 eV": 9.6, "5 eV": 5.7}, "plasmonic_quality_−ε1/ε2_at_633_nm": 0.39, "colour_CIELAB": {"L*": 83, "a*": 0, "b*": 5, "C*": 5}, "sunlight_absorbed_by_an_opaque_piece_percent": 37, "daylight_through_a_10_nm_film_percent": 25, "width_of_hyperbolic_range_eV": 0.0, "absorption_of_a_small_sphere_in_water_um2_per_um3": {"400 to 700 nm": 19, "700 to 1350 nm": 5.0}, "mean_interband_ε2_from_800_to_2500_nm": 24}, "ground_state": {"method": "r²SCAN", "program": "dft", "energy_above_hull_meV_per_atom": 0, "magnetic_order": "none"}, "notes_on_the_results": {"notes": ["The free electrons' plasma energy is 5.72 eV (5.7 across c and 5.8 along c). The mean ε₁ first rises through zero at 6.99 eV, but with an ε₂ of 2.8 that is too damped to count as a plasmon. With such a loss a zero counts only if its width is under a fifth of its energy, and this one's width is 5.20 eV. The mean ε has no plasmon up to 24 eV.", "Up to 8 eV, the mean ε₂ of the transitions between bands has a local peak of 32 at 1.3 eV. It is already over 1 at 0.3 eV, the lowest energy that is looked at, so no onset is given.", "The absorption of a small sphere of it in water has no strong, clear peak between 0.5 and 5 eV, but rises to 79 μm² per μm³ by 5 eV. The sphere's plasmon needs ε₁ near −3.5 and a small ε₂.", "From 6.96 eV to 7.06 eV, ε₁ is negative for one polarisation and positive for another. But to count as hyperbolic it has to be larger in size than ε₂ in both, and no such range is 0.05 eV wide. Within that stretch it comes nearest at 7.01 eV, where ε is 0.06 + 2.8i across c and −0.06 + 2.7i along c."]}, "run_times": {"this_property": ["r²SCAN single point with independent-particle optics (8 atoms, 576 k-points, 125 bands, k·p interpolation between the k-points): 1.9 min on 4 vCPUs (AMD EPYC)."]}}